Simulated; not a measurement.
{"formula": "RuTe2", "space_group": "Pnnm", "property": "point defect", "of": {"defect": "I on Te's site"}, "method": {"name": "r²SCAN supercell at one k-point, searched from several starting structures in PBEsol, corrected for its size, and set against HSE06's band edges", "program": "VASP 6.6.1, with our DFT code for the band edges and the permittivity, and pydefect 0.10.1 for the correction", "known_error": "Twenty donors' levels were 0.15 eV from measured ones on average, but the seven deeper than 0.1 eV were 0.4 off and the worst 1.4; formation energies were 0.5 eV off for Schottky and Frenkel pairs, nearly all in halides, and a like calculation of neutral oxygen vacancies was 0.8 eV off."}, "notes": ["Charges from +1 to −1 were calculated, in a supercell of 48 atoms whose images lie 10.7 Å apart. There, at one mean-value k-point, away from Γ, VASP relaxed ten defect structures with PBEsol, and then, with r²SCAN, the best at each charge that the defect held. A relaxation stops, often at its first step in the second functional, once it is predicted to gain under 4 meV more in the first or 8 meV in the second, and that gain is counted. One that runs out of steps may have up to 50 meV left. The size correction (after Kumagai and Oba) uses a static permittivity of 19 to 28 by axis.", "I₂ is taken as no richer than at 1000 K and 1 bar, and all else is at 0 K."], "caution": "Some of these results are doubtful; see the notes after them.", "values": {"host_band_gap_eV": 1.08, "stable_charges": [1, 0, -1], "transition_levels": [{"charges": "+1/0", "above_valence_band_eV": 0.68, "below_conduction_band_eV": 0.39}, {"charges": "0/-1", "above_valence_band_eV": 0.97, "below_conduction_band_eV": 0.11}], "formation_energy_with_fermi_level_at_valence_band_top_eV": {"+1": 1.23, "0": 1.91, "-1": 2.88}, "formation_energy_with_fermi_level_in_mid_gap_eV": 1.77, "growth_for_these_energies": {"favours_the_defect": "most", "chemical_potentials_from_elements_at_0_K_eV": {"I": -1.06, "Te": -0.6}, "in_equilibrium_with": ["I₂ gas at 1000 K and 1 bar", "elemental Ru"]}, "unpaired_electrons": {"+1": 0, "0": 1, "-1": 0}, "capture_of_a_carrier": {"charge_before": 0, "captures": "hole", "zero_phonon_line_eV": 0.68, "relaxation_energy_eV": 0.16, "mean_phonon_energy_meV": 21, "huang_rhys_factor": 7.5, "classical_barrier_to_nonradiative_capture_eV": 0.43, "emission_peak_if_radiative_eV": 0.52, "emission_width_at_300_K_eV": 0.22}}, "structure": {"cell": {"a": 5.334, "b": 6.441, "c": 4.039}, "sites": [["Ru", "2a", 0, 0, 0], ["Te", "4g", 0.2196, 0.3671, 0]], "relaxed_in": "r²SCAN", "starting_structure": "a measured one from the Crystallography Open Database"}, "ground_state": {"method": "r²SCAN", "program": "our DFT code", "energy_above_hull_meV_per_atom": 0, "magnetic_order": "none"}, "notes_on_the_results": {"notes": ["Aligned by the mean electrostatic potential, HSE06's valence-band top lies 0.29 eV below r²SCAN's, and its conduction-band bottom 0.26 eV above r²SCAN's, whose gap is 0.53 eV with the supercell's settings. These values leave out spin–orbit coupling, which narrows the ground state's gap by 0.06 eV. Unless it is said below, a deep level stays put while those edges move, so its depth changes by that edge's shift.", "At a charge of +1, it has 3 Ru at 2.64 to 2.68 Å and 1 Te at 3.04 Å, where Te had 3 Ru at 2.65 Å and 1 Te at 2.90 Å. At a charge of 0, with one unpaired electron and 30% of the atoms' spin on one Te, it has 3 Ru at 2.66 to 2.69 Å and 1 Te at 3.19 Å, where Te had 3 Ru at 2.65 Å and 1 Te at 2.90 Å. At a charge of −1, it has 3 Ru at 2.69 Å, where Te had 3 Ru at 2.65 Å and 1 Te at 2.90 Å (of which 1 Te is now 3.27 Å away).", "At a charge of 0 the defect can capture a hole from the valence-band top, which frees 0.68 eV. The atoms then move, by 1.9 amu^½ Å in mass-weighted distance, and give 0.16 eV to phonons, so the emission peaks at 0.52 eV. Of that relaxation, 0.02 eV is the correction for the cell's size, mostly for the ions' polarisation beyond it. The motion and its forces are only those within the cell. By the forces that set off that motion, the phonons' mean energy is 21 meV, and so the Huang–Rhys factor is 7.5. That makes the band 0.14 eV wide at half its height in the cold, and 0.22 eV at 300 K. The two states' parabolas cross 0.43 eV up, which is the classical barrier to capture without light. Any error in HSE06's gap passes into these energies. Stiff modes rule the phonons' mean energy, so the Huang–Rhys factor is a lower bound. In our tests in GaN, this method's emission peaks were 0.15 to 0.9 eV too low.", "The level (0/−1) lies inside r²SCAN's own conduction band, and would leave the gap if it moved with that edge to HSE06's. The level (0/−1) lies so near the conduction-band bottom that the charge −1 may not be stable. Only the nearest neighbours are listed, so longer bonds may be left out.", "The remaining notes are on the crystal's structure and ground state.", "Without spin–orbit coupling, a narrow gap in r²SCAN of a compound of Sb, Te, Hg or Tl can be too wide as well as too narrow."]}, "run_times": {"this_property": ["Our DFT code, r²SCAN single point (6 atoms, 72 k-points): 5 s on 4 vCPUs (Intel Xeon 6975P-C).", "Our DFT code, HSE06 single point with band energies (6 atoms, 128 k-points, bands at 5 k-points): 91 s on 16 vCPUs (AMD EPYC).", "Our DFT code, r²SCAN single point with band energies (6 atoms, 180 k-points, bands at 4 k-points): 10 s on 4 vCPUs (Intel Xeon Platinum 8488C).", "Our DFT code, r²SCAN DFPT Γ-point phonons, permittivity and Born charges with their ground state (6 atoms, 160 k-points, further k-points of its own for the field's response): 82 s on 4 vCPUs (AMD EPYC 9R45).", "pydefect, finite-size charge corrections, 12 runs: 2 to 4 s each on 4 vCPUs, summing to 37 s.", "Its runs, timed or not, include those on the perfect crystal, and any on an element, but not those behind its hull of competing phases."]}}